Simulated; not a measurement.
{"formula": "VAsO2Cl", "space_group": "P2_1/m", "property": "magnetic ground state among collinear orders", "method": {"name": "r²SCAN+U (U = 1 eV on V)", "program": "dft", "known_error": "On oxides and halides with a U in our tests, it told rightly whether a magnet has a net moment or is an antiferromagnet in 158 of 184, missed measured ordered moments by 0.3 μB on average, and gave an order to 10 of 11 that really have none. Its competing phases and elements may have used any of our builds. Put on one zero, their energies agreed within 0.13 meV per atom in nine of ten, but about one magnetic run in fifty ended in another state."}, "notes": ["The moments are spins alone, and a site's is that within a sphere whose radius is about 0.4 of its atom's shortest bond.", "In our tests on oxides, the gap in r²SCAN with a U missed measured ones by 0.5 eV on average, and was about as often too wide as too narrow."], "caution": "Some of these results are doubtful; see the notes after them.", "structure": {"cell": {"a": 5.912, "b": 3.748, "c": 7.212, "beta": 105.56}, "sites": [["V", "2e", 0.2066, 0.25, 0.4759], ["As", "2e", 0.1486, 0.25, 0.9072], ["O", "2e", 0.9519, 0.25, 0.0718], ["O", "2e", 0.9703, 0.25, 0.6574], ["Cl", "2e", 0.5469, 0.25, 0.3231]], "relaxed_in": "r²SCAN+U (U = 1 eV on V)", "starting_structure": "a calculated one from the Open Quantum Materials Database"}, "values": {"magnetic_order": "antiferromagnetic", "kind_of_order_is_decided_in_this_method": true, "net_moment_μB_per_formula_unit": 0.0, "site_moments_μB": {"V": [2.28, -2.28]}, "list_of_orders": [{"order": "the ground state's order (spins opposed in all of the V–V pairs at 3.25 Å, none at 3.87 Å, none at 6.85 Å and all at 7.14 Å)", "energy_meV_per_magnetic_atom": -26}, {"order": "spins opposed in all of the V–V pairs at 3.25 Å, none at 3.87 Å, all at 6.85 Å and none at 7.14 Å", "energy_meV_per_magnetic_atom": -26}, {"order": "spins opposed in all of the V–V pairs at 3.25 Å, all at 3.87 Å, none at 6.85 Å and all at 7.14 Å", "energy_meV_per_magnetic_atom": -22}, {"order": "spins opposed in all of the V–V pairs at 3.25 Å, all at 3.87 Å, all at 6.85 Å and none at 7.14 Å", "energy_meV_per_magnetic_atom": -22}, {"order": "parallel spins", "energy_meV_per_magnetic_atom": 0}]}, "ground_state": {"method": "r²SCAN+U", "program": "dft", "energy_above_hull_meV_per_atom": 193}, "notes_on_the_results": {"notes": ["By their coarse meshes of k-points, the list's energies can be several meV off.", "Spins are opposed in all of the V–V pairs at 3.17 Å and in none at 3.75 Å. The spins form (1 0 −1) layers 2.4 to 2.8 Å apart, two up and two down.", "This is the lowest state found from 13 collinear starts. The list's distances and energies, per V, are from rougher runs with fewer k-points, on the structure relaxed from parallel spins. With the two compared states relaxed and with the full k-points, this state lies 35 meV per V below parallel spins. The list leaves out further states, from −7.5 up."]}}